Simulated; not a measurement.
{"formula": "Ba3Mg2Au4In2", "space_group": "P-3m1", "property": "Mössbauer parameters", "of": {"nucleus": "197Au"}, "method": {"name": "r²SCAN", "program": "dft", "known_error": "Those of linear gold(I) were 11 to 38% too small, and those of square-planar gold(III) up to 1.9 mm/s off, most of all where the measured one is near zero."}, "notes": ["Spin–orbit coupling is left out, which can move the gradients at and beside Au and In. In our tests it moved some heavy elements' by next to nothing, and Bi's in Bi₂Se₃ by over half.", "The line was fitted to shifts from −1.47 to +2.45 mm/s, so one outside that range may be further off."], "caution": "Some of these results are doubtful; see the notes after them.", "values": {"sites": {"Au1": {"isomer_shift_mm_per_s": null, "quadrupole_splitting_mm_per_s": 3.6, "Vzz_1e21_V_per_m2": 33.9, "asymmetry": 0, "Vzz_axis": "along c"}, "Au2": {"isomer_shift_mm_per_s": null, "quadrupole_splitting_mm_per_s": 0.93, "Vzz_1e21_V_per_m2": 8.8, "asymmetry": 0, "Vzz_axis": "along c (towards a neighbouring Mg)"}}}, "structure": {"cell": {"a": 4.786, "c": 16.701}, "sites": [["Ba", "1a", 0, 0, 0], ["Ba", "2c", 0, 0, 0.2815], ["Mg", "2d", "1/3", "2/3", 0.4427], ["Au", "2d", "1/3", "2/3", 0.1399], ["Au", "2d", "1/3", "2/3", 0.602], ["In", "2d", "1/3", "2/3", 0.8581]], "relaxed_in": "r²SCAN", "starting_structure": "a calculated one from the Alexandria database"}, "ground_state": {"method": "r²SCAN", "program": "dft", "energy_above_hull_meV_per_atom": 103, "magnetic_order": "none"}, "notes_on_the_results": {"notes": ["The parameters are for atoms at rest. Velocities are for the γ ray of 77.3 keV. The splitting has the sign of eQVzz, for the ground level's tabulated quadrupole moment Q of +547 mb (Stone, IAEA, INDC(NDS)-0833, 2021). A site's number counts its element's sites in the structure's order.", "At Au1 the isomer shift comes out as +4.95 mm/s.", "At Au2 the isomer shift comes out as +7.16 mm/s.", "At Au2, a coarser mesh of k-points changes the quadrupole splitting by 0.07 mm/s.", "By Löwdin's projections in the DFT code, Au1's d orbitals hold 9.66 electrons, and dxy + dx²−y² − (dxz + dyz)/2 − dz² is −0.05, with z along the axis of Vzz; Au2's d orbitals hold 9.81 electrons, and dxy + dx²−y² − (dxz + dyz)/2 − dz² is +0.01, with z along the axis of Vzz. These counts move charge from anions to cations, so they compare only between sites with like neighbours, and to about 0.03 electron. A positive imbalance makes Vzz more positive, but uneven p orbitals, which aren't counted, often outweigh it.", "The isomer shift is against a source in Pt, from the density at the nucleus by a straight line that is fitted to the measured shifts of 12 sites. It misses those by nearly a fifth of their range, so the shift isn't given as a value."]}, "run_times": {"this_property": ["r²SCAN single point with electric field gradients (11 atoms, 676 k-points): 88 s on 4 vCPUs (Intel Xeon).", "r²SCAN single point with electric field gradients on a coarser k-mesh as a check (11 atoms, 324 k-points): 36 s on 4 vCPUs (Intel Xeon).", "r²SCAN single point (11 atoms, 324 k-points): 52 s on 4 vCPUs (Intel Xeon).", "Together these used 12 vCPU-minutes."]}}